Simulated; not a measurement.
{"formula": "NiV(PO4)2", "space_group": "P2_1/m", "property": "dielectric response", "method": {"name": "PBEsol+U (U = 6.2 eV on Ni and 2.4 eV on V) perturbation theory, at 0 K, in its magnetic order", "program": "dft", "known_error": "In our tests of PBEsol on magnetic insulators, nearly all with a U, the electronic permittivity was typically 17% above the measured one (17 crystals, whose mean errors ran from 5 to 40%), and the static one typically 15% off, mostly too high, and at worst by about 43% (19, many measured at room temperature)."}, "notes": ["The indices and the reflectance, at normal incidence, hold well below the gap and above the vibrations, and the polarisability is by Clausius and Mossotti's relation. A single permittivity is a mean over directions, and the single index and the reflectance follow from the mean electronic permittivity. The principal indices are listed lowest first, and the birefringence is their spread.", "Tensors have x along a and y in the plane of a and b, and a Born tensor is that of the atom at its site's listed position, with a row for each direction of the field. An element's sites are numbered in the structure's order.", "The listed frequencies are harmonic, at Γ and transverse, with each degenerate set given once. Stability away from Γ wasn't calculated.", "The remaining notes are on the crystal's structure and ground state.", "In our tests on oxides, the gap in r²SCAN with a U missed measured ones by 0.5 eV on average, and was about as often too wide as too narrow.", "r²SCAN+U can choose the wrong magnetic order, or give one to a crystal that really has none."], "caution": "Some of these results are doubtful; see the notes after them.", "structure": {"cell": {"a": 4.769, "b": 5.767, "c": 9.713, "beta": 88.18}, "sites": [["Ni", "2e", 0.0542, 0.25, 0.2321], ["V", "2e", 0.4678, 0.25, 0.7285], ["P", "2e", 0.5907, 0.25, 0.407], ["P", "2e", 0.8776, 0.25, 0.9074], ["O", "2e", 0.1918, 0.25, 0.8649], ["O", "2e", 0.2793, 0.25, 0.3969], ["O", "2e", 0.6572, 0.25, 0.5654], ["O", "2e", 0.8391, 0.25, 0.0596], ["O", "4f", 0.2765, 0.5464, 0.1671], ["O", "4f", 0.2586, 0.5389, 0.6613]], "relaxed_in": "r²SCAN+U (U = 2.4 eV on Ni and 1 eV on V)", "starting_structure": "a calculated one from the Materials Project"}, "values": {"static_permittivity": 9.93, "electronic_permittivity": 4.18, "ionic_permittivity": 5.75, "refractive_index": 2.04, "principal_refractive_indices": [1.93, 2.024, 2.17], "birefringence": 0.24, "reflectance_below_the_gap": 0.118, "electronic_polarisability_Å3_per_formula_unit": 16.5, "static_permittivity_tensor": [[9.86, 0, -1.49], [0, 10.1, 0], [-1.49, 0, 9.84]], "electronic_permittivity_tensor": [[4.2, 0, -0.23], [0, 3.73, 0], [-0.23, 0, 4.61]], "born_charges_e": [{"site": "Ni", "mean": 2.44, "tensor": [[2.48, 0, -0.18], [0, 2.45, 0], [0.26, 0, 2.38]]}, {"site": "V", "mean": 4.72, "tensor": [[4.76, 0, -0.57], [0, 4.27, 0], [-0.89, 0, 5.13]]}, {"site": "P1", "mean": 3.84, "tensor": [[2.79, 0, -0.58], [0, 4.07, 0], [0.22, 0, 4.66]]}, {"site": "P2", "mean": 4.19, "tensor": [[5.33, 0, 0.45], [0, 2.3, 0], [-0.76, 0, 4.93]]}, {"site": "O1", "mean": -2.38, "tensor": [[-3.92, 0, 1.82], [0, -0.85, 0], [1.82, 0, -2.37]]}, {"site": "O2", "mean": -1.46, "tensor": [[-1.91, 0, -0.34], [0, -1.11, 0], [-0.72, 0, -1.35]]}, {"site": "O3", "mean": -1.98, "tensor": [[-0.93, 0, 0.45], [0, -1.06, 0], [0.61, 0, -3.95]]}, {"site": "O4", "mean": -1.87, "tensor": [[-1.33, 0, -0.18], [0, -0.97, 0], [-0.1, 0, -3.32]]}, {"site": "O5", "mean": -1.88, "tensor": [[-2.19, -0.29, -0.82], [-0.44, -1.79, 0.08], [-0.57, -0.08, -1.66]]}, {"site": "O6", "mean": -1.87, "tensor": [[-1.45, 0.24, 0.38], [0.16, -2.76, 0.72], [0.35, 0.63, -1.41]]}], "infrared_active_frequencies_cm-1": [154, 169, 186, 193, 201, 217, 243, 282, 292, 298, 304, 307, 336, 362, 379, 402, 435, 472, 482, 510, 525, 558, 602, 608, 652, 883, 892, 915, 934, 936, 1000, 1153, 1230], "permittivity_that_each_adds": [0.09, 0.12, 0.27, 0.51, 0.38, 0.07, 0.33, 0.0, 0.34, 0.26, 0.15, 0.09, 0.0, 0.04, 0.4, 0.75, 0.04, 0.07, 0.15, 0.17, 0.16, 0.03, 0.18, 0.04, 0.11, 0.1, 0.38, 0.08, 0.07, 0.14, 0.11, 0.05, 0.06], "other_optical_frequencies_cm-1": [75, 101, 153, 155, 156, 184, 201, 203, 219, 227, 252, 277, 296, 312, 330, 335, 363, 365, 398, 405, 465, 488, 540, 546, 550, 596, 621, 669, 858, 890, 916, 945, 951, 977, 1149, 1184], "highest_polar_longitudinal_frequency_cm-1": 1269}, "ground_state": {"method": "r²SCAN+U", "program": "dft", "energy_above_hull_meV_per_atom": 45, "magnetic_order": "antiferromagnetic"}, "notes_on_the_results": {"notes": ["Perturbation theory here doesn't take r²SCAN+U with spin, so the crystal was relaxed again in PBEsol+U, with a U of 6.2 eV on Ni and 2.4 eV on V. These results are for that crystal, and the structure that is given is the one from which it began. The new cell is 0.6% larger, and its gap on the k-mesh is 1.39 eV.", "Of the 5.75 that the ions add to the mean permittivity, 0.75 comes from the vibration at 402 cm⁻¹ (kinetic energy 48% O and 47% V) and 0.51 from that at 193 cm⁻¹ (47% O and 44% Ni). The lowest vibration that adds 0.1 or more is at 169 cm⁻¹ (52% O and 29% P), and adds 0.12. The polar vibrations' mean frequency, weighted by what each adds and taken over inverse squares, is 297 cm⁻¹. That leaves out those under 169 cm⁻¹, which together add only 0.09.", "The lowest optical vibration's kinetic energy is 44% O, 20% P, 19% Ni and 17% V, and the highest one's 61% O and 39% P.", "With so narrow a gap the electronic permittivity can be far off.", "The structure's symmetry forbids piezoelectricity."]}, "run_times": {"this_property": ["PBEsol+U single point, 3 runs (48 atoms, spin-polarised): from 26 s (16 k-points) to 72 s (72 k-points) on 16 vCPUs, summing to 2.4 min.", "PBEsol+U search for the lowest filling of the orbitals (48 atoms, 8 k-points, spin-polarised, light settings): 3.4 min on 4 vCPUs (AMD EPYC).", "PBEsol+U relaxation (48 atoms, 16 k-points, spin-polarised, 7 steps): 2.6 min on 16 vCPUs (AMD EPYC).", "PBEsol+U single point with band energies, 3 runs (48 atoms, 72 k-points, spin-polarised): from 33 s (bands at 15 k-points) to 63 s (bands at 68 k-points) on 16 vCPUs (AMD EPYC), summing to 2.3 min.", "PBEsol+U DFPT Γ-point phonons, permittivity and Born charges with their ground state (48 atoms, 48 k-points, 192-point k-mesh for the field's response in a reduced basis, spin-polarised): 2.2 h on 32 vCPUs (AMD EPYC).", "Together these used 72 vCPU-hours."]}}